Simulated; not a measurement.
{"formula": "Sr2Au3AlSn4", "space_group": "P-4m2", "property": "optical response and colour of a metal", "method": {"name": "r²SCAN", "program": "dft", "known_error": "In our tests on 21 metals, its reflectance near 633 nm missed the measured one by 4 percentage points in the median, but by 19 to 28 in copper, TiN and AuAl₂, and in an earlier test by 38 in VN."}, "notes": ["The spectrum is that of independent particles, without local fields or spin–orbit coupling. The free electrons' damping isn't calculated, but taken as 0.1 eV. The transitions between bands are smeared by 0.1 eV, and their lifetimes, which would smooth peaks and dips, are left out.", "A reflectance is a flat surface's at normal incidence, and the colour is that of its mirror reflection in daylight. They and ε are means over polarisations. The film is free-standing and has that mean ε, and the sunlight is AM1.5G. The sphere is far smaller than the wavelength, and a value for a range is a mean over photon energy.", "r²SCAN puts the filled d bands of Au too high, so any transitions from them begin too low, in a true metal by some tenths of an eV.", "The lowest plasmon is taken as the first energy at which ε₁ rises through zero with an ε₂ under 2, or under 5 if that zero is sharp. The strongest peak of energy loss can lie far higher. Over 8 eV ε₁ often grazes zero, so the plasmon can be many eV wide, and another zero could have counted. Its energy hasn't been tested against measurement.", "The remaining notes are on the crystal's structure and ground state.", "r²SCAN puts grey tin, the reference for Sn, about 0.1 eV per atom too far below white tin, the metal (against the real difference in Mehl et al., arXiv:2010.07168). So a metal's formation energy can be about 0.1 eV too high for each Sn atom, as our fit to measured intermetallics also finds, with a wide scatter. That changes its energy above the hull only where elemental Sn is a competing phase."], "values": {"unscreened_plasma_energy_of_free_electrons_eV": 4.43, "least_unscreened_plasma_energy_over_polarisations_eV": 2.12, "polarisation_of_plasmon_and_onset": "across c", "lowest_plasmon_eV": 12.26, "interband_onset_eV": null, "reflectance_percent": {"450 nm": 53, "550 nm": 53, "633 nm": 53, "650 nm": 54}, "permittivity_at_633_nm": {"ε1": 1.9, "ε2": 21}, "interband_ε2": {"0.5 eV": 41, "0.75 eV": 24, "1 eV": 18, "1.25 eV": 11, "1.5 eV": 17, "2 eV": 20, "3 eV": 16, "5 eV": 5.1}, "colour_CIELAB": {"L*": 78, "a*": -1, "b*": 0, "C*": 1}, "sunlight_absorbed_by_an_opaque_piece_percent": 43, "daylight_through_a_10_nm_film_percent": 22, "width_of_hyperbolic_range_eV": 0.0, "absorption_of_a_small_sphere_in_water_um2_per_um3": {"400 to 700 nm": 14, "700 to 1350 nm": 6.1}, "mean_interband_ε2_from_800_to_2500_nm": 19}, "structure": {"cell": {"a": 4.549, "c": 12.016}, "sites": [["Sr", "2g", 0, 0.5, 0.2499], ["Au", "1a", 0, 0, 0], ["Au", "2g", 0, 0.5, 0.6422], ["Al", "1b", 0.5, 0.5, 0], ["Sn", "1c", 0.5, 0.5, 0.5], ["Sn", "1d", 0, 0, 0.5], ["Sn", "2g", 0, 0.5, 0.8652]], "relaxed_in": "r²SCAN", "starting_structure": "a calculated one from the Alexandria database"}, "ground_state": {"method": "r²SCAN", "program": "dft", "energy_above_hull_meV_per_atom": 41, "magnetic_order": "none"}, "notes_on_the_results": {"notes": ["The free electrons' plasma energy is 4.43 eV (5.2 across c and 2.1 along c). The plasmon is given for light polarised across c, where the crystal conducts best. That polarisation's ε₁ first rises through zero at 1.46 eV, but with an ε₂ of 14 that is too damped to count as a plasmon. The lowest zero that is sharp, or has little loss, is the plasmon at 12.26 eV.", "Up to 8 eV, the mean ε₂ of the transitions between bands has a local peak of 23 at 1.8 eV. For light polarised across c, the ε₂ of the transitions between bands is already over 1 at 0.3 eV, the lowest energy that is looked at, so no onset is given. A clear window, in which it stays under 1 just above the plasmon, is looked for only where the plasmon lies under 5 eV.", "At 633 nm, by axis, ε is −0.56 + 16i across c and 6.8 + 31i along c. Depending on the polarisation, it reflects 50% across c and 58% along c, a contrast of 8 points.", "Between 0.5 and 5 eV, a small sphere of it in water absorbs with its most prominent peak at 1.39 eV, where its cross-section for each volume is 8.5 μm² per μm³ and ε is −3.2 + 13i for the polarisation that absorbs most. By 5 eV that cross-section has risen further, to 106. The sphere's plasmon needs ε₁ near −3.5 and a small ε₂.", "From 0.57 eV to 1.46 eV, ε₁ is negative for one polarisation and positive for another, and that is the widest of several such stretches. But to count as hyperbolic it has to be larger in size than ε₂ in both, and no such range is 0.05 eV wide. Within that stretch it comes nearest at 1.16 eV, where ε is −15 + 15i across c and 13 + 12i along c."]}, "run_times": {"this_property": ["r²SCAN single point with independent-particle optics (10 atoms, 256 k-points, 128-point k-mesh for the optics, 148 bands, k·p interpolation between the k-points): 1.9 min on 4 vCPUs (AMD EPYC)."]}}